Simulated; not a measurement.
{"material": "amorphous Hf₆₅Zr₃₅ oxide", "family": "amorphous high-κ oxides", "design": {"base": "Hf", "second": "Zr", "second_percent": 35, "third": null, "third_percent": 0, "fourth": null, "fourth_percent": 0, "nitrogen": 0}, "nominal_atomic_percent": {"Hf": 21.67, "O": 66.67, "Zr": 11.67}, "method": "One cell of this glass, which learned potentials quenched from the melt and DFT then relaxed. One cell's values scatter about the glass's. Springs kept the hot anions from pairing. So fast a quench leaves more disorder than a real glass has, and the composition may really crystallise or unmix. VASP then calculated the cells in r²SCAN+rVV10 at one k-point, without spin. A cell counts as relaxed if no force is over 0.15 eV/Å. A learned potential proposes how the ions follow a strain or a field, and directions in which it slides are pinned. That can leave one cell's modulus a fifth too high. The moduli are Voigt's averages, an upper bound. Neighbours are counted within 1.32 times the cation's usual distance to its three nearest anions, and their means are over the cations. The mean bond length averages each kind of bond's median. The formation energy is from the elements' crystals and molecules, whose runs had their own cutoff and k-meshes, with no correction. The electrons' responses are plain r²SCAN's. The spectrum is of independent electrons on a finer mesh, with the empty bands raised by HSE06's shift. Tauc's line is fitted where α is 30,000 to 200,000 per cm, and no gap is given where it ends well below the cells' lowest transitions. The index is at 633 nm, from ε∞ in a finite field, with that spectrum's dispersion.", "check_against_measurements": {"summary": "Against measurements on dense films and bulk glasses of oxides and oxynitrides, this method's mean error, and its root-mean-square error in a change, were: density 1% low and 5% (45 cases); Young's modulus 18% low and 21% (29 cases); index 1% high and 3% (34 cases); dielectric constant κ 3% low and 37% (76 cases); Tauc gap 13% low and 23% (31 cases, and 1 with no value). Over amorphous materials of all sorts, they were 1% high and 2% for 50 bond lengths, and 1% high and 13% for 53 coordination numbers. No formation energy or thermal conductivity was compared.", "properties": {"density": {"bar": "met", "least_change_taken_as_resolved": "12%"}, "Young's modulus": {"bar": "missed, with an error in a change of 21% (23% among films), against a bar of 11% and 64% for predicting no change", "least_change_taken_as_resolved": "26%"}, "refractive index": {"bar": "missed, with an error in a change of 4.1% among films, against a bar of 3.5% and 19% for predicting no change", "least_change_taken_as_resolved": "7%"}, "dielectric constant κ": {"bar": "missed, with an error in a change of 37% (45% among films), against a bar of 15% and 90% for predicting no change", "least_change_taken_as_resolved": "57%"}, "Tauc gap": {"bar": "missed, with an error in a change of 23%, against a bar of 9% and 39% for predicting no change", "least_change_taken_as_resolved": "26%"}, "mean bond length": {"bar": "missed, with an error in a change of 2.7% among films, against a bar of 2% and 22% for predicting no change", "least_change_taken_as_resolved": "4%"}, "mean coordination number": {"bar": "missed, with an error in a change of 13% (15% among films), against a bar of 10% and 69% for predicting no change", "least_change_taken_as_resolved": "17%"}}}, "known_limit": "In the comparison with measurements, five of nine films with much La or Zr had a calculated κ of 1.6 to 1.8 times the measured one, though two of LaLuO₃ had a third too little. So a rise in κ that comes from adding either may not be real.", "atoms_in_the_cell": {"Hf": 22, "O": 68, "Zr": 12}, "density_g_per_cm3": 7.978, "youngs_modulus_gpa": 145.004, "mean_coordination": 6.294, "mean_bond_length_angstrom": 2.111, "formation_energy_ev_per_atom": -3.696, "static_dielectric_constant": 21.18, "refractive_index": 2.126, "tauc_gap_ev": 5.304, "bulk_modulus_gpa": 146.184, "shear_modulus_gpa": 54.322, "electronic_dielectric_constant": 4.379, "hse06_gap_between_levels_at_gamma_ev": 4.983, "failures": [], "structure_from_the_learned_potential": {"cubic_cell_side_angstrom": 10.854, "positions_angstrom": {"Hf": [[1.763, 1.722, 4.988], [1.192, 9.638, 3.657], [9.833, 8.782, 8.85], [7.53, 3.912, 9.841], [2.099, 2.383, 0.963], [9.83, 1.602, 3.046], [10.372, 4.081, 5.996], [1.363, 1.417, 8.392], [4.275, 6.53, 6.571], [5.901, 8.416, 1.071], [2.149, 9.313, 7.188], [7.614, 3.655, 3.402], [10.214, 7.492, 5.242], [1.097, 7.633, 1.13], [4.749, 10.093, 3.935], [4.053, 3.467, 9.088], [8.351, 9.559, 2.778], [8.522, 1.111, 8.73], [3.377, 6.478, 3.474], [5.114, 5.047, 1.021], [10.731, 10.83, 0.199], [0.226, 4.809, 2.67]], "O": [[3.484, 1.579, 8.574], [7.552, 1.905, 10.468], [2.562, 2.291, 2.971], [9.54, 10.788, 1.807], [5.779, 10.767, 5.604], [5.207, 1.018, 3.12], [0.901, 3.957, 0.941], [6.521, 9.064, 3.678], [5.745, 7.612, 7.684], [0.447, 3.208, 4.222], [7.824, 1.728, 2.591], [8.271, 3.019, 8.065], [4.775, 6.892, 0.035], [3.445, 4.708, 10.728], [7.775, 7.791, 1.894], [6.59, 0.284, 8.014], [0.751, 2.465, 6.681], [0.806, 9.93, 8.551], [5.479, 2.88, 7.552], [1.276, 9.826, 1.537], [6.103, 3.401, 4.804], [6.916, 5.169, 8.36], [10.829, 5.683, 4.67], [4.293, 9.471, 2.029], [1.214, 6.301, 10.226], [4.491, 7.848, 4.869], [3.871, 5.221, 8.148], [7.103, 5.391, 0.495], [6.002, 3.366, 2.1], [8.742, 5.413, 6.416], [8.572, 10.803, 4.35], [3.736, 2.171, 5.447], [4.061, 1.391, 0.726], [10.245, 6.377, 1.594], [10.177, 8.625, 3.519], [0.31, 0.546, 4.21], [8.65, 3.147, 5.214], [2.574, 8.35, 10.699], [2.219, 8.079, 2.973], [0.348, 1.563, 1.521], [1.802, 0.667, 10.503], [2.844, 10.618, 4.318], [9.452, 3.608, 2.514], [5.573, 3.551, 10.389], [5.281, 6.793, 2.51], [3.169, 5.586, 5.208], [8.142, 7.993, 5.416], [0.135, 4.723, 7.803], [4.974, 9.725, 10.431], [6.888, 10.298, 1.401], [1.844, 5.938, 2.212], [9.05, 6.916, 9.202], [10.453, 1.587, 9.435], [10.243, 7.81, 7.151], [7.945, 8.925, 7.841], [6.166, 5.871, 5.899], [4.126, 9.904, 7.713], [1.153, 8.657, 5.494], [9.136, 0.307, 7.017], [7.051, 8.168, 10.279], [2.89, 7.528, 7.803], [7.724, 5.614, 3.524], [9.316, 4.616, 10.431], [9.065, 10.38, 9.865], [10.441, 8.568, 0.001], [1.894, 3.133, 9.497], [3.99, 4.635, 2.708], [2.178, 0.436, 6.694]], "Zr": [[0.34, 4.548, 9.733], [7.744, 10.195, 6.043], [3.263, 10.243, 0.461], [6.59, 7.044, 4.185], [7.067, 3.921, 6.57], [6.005, 9.271, 8.761], [7.781, 6.824, 7.5], [3.172, 6.582, 9.702], [4.471, 2.855, 3.633], [6.29, 1.365, 1.23], [4.634, 1.002, 7.003], [8.627, 6.691, 0.335]]}}, "structure_relaxed_by_dft": {"cubic_cell_side_angstrom": 10.834, "positions_angstrom": {"Hf": [[1.761, 1.709, 4.99], [1.176, 9.613, 3.659], [9.811, 8.779, 8.846], [7.511, 3.913, 9.814], [2.092, 2.38, 0.96], [9.816, 1.602, 3.056], [10.361, 4.068, 5.99], [1.364, 1.408, 8.383], [4.268, 6.515, 6.556], [5.888, 8.402, 1.078], [2.147, 9.303, 7.155], [7.596, 3.641, 3.374], [10.179, 7.46, 5.221], [1.086, 7.616, 1.146], [4.735, 10.058, 3.937], [4.039, 3.464, 9.066], [8.334, 9.548, 2.767], [8.506, 1.123, 8.725], [3.375, 6.466, 3.465], [5.095, 5.043, 1.006], [10.711, 10.81, 0.212], [0.224, 4.795, 2.672]], "O": [[3.479, 1.573, 8.55], [7.537, 1.915, 10.444], [2.55, 2.277, 2.977], [9.517, 10.775, 1.803], [5.781, 10.743, 5.587], [5.191, 1.007, 3.115], [0.897, 3.951, 0.94], [6.488, 9.043, 3.628], [5.743, 7.591, 7.659], [0.432, 3.184, 4.211], [7.805, 1.712, 2.593], [8.275, 3.02, 8.035], [4.768, 6.888, 0.02], [3.427, 4.712, 10.693], [7.761, 7.773, 1.904], [6.593, 0.299, 8.003], [0.761, 2.476, 6.677], [0.813, 9.886, 8.536], [5.481, 2.887, 7.548], [1.276, 9.808, 1.548], [6.093, 3.385, 4.79], [6.92, 5.169, 8.335], [10.825, 5.659, 4.661], [4.281, 9.444, 2.03], [1.2, 6.296, 10.21], [4.48, 7.84, 4.855], [3.873, 5.215, 8.121], [7.082, 5.384, 0.499], [5.987, 3.359, 2.085], [8.739, 5.408, 6.38], [8.566, 10.779, 4.347], [3.734, 2.164, 5.442], [4.054, 1.406, 0.729], [10.222, 6.363, 1.612], [10.154, 8.595, 3.499], [0.313, 0.538, 4.203], [8.638, 3.138, 5.186], [2.567, 8.33, 10.697], [2.22, 8.061, 2.978], [0.357, 1.559, 1.527], [1.798, 0.664, 10.476], [2.83, 10.574, 4.352], [9.433, 3.591, 2.488], [5.56, 3.56, 10.358], [5.273, 6.77, 2.497], [3.161, 5.564, 5.194], [8.113, 7.996, 5.389], [0.139, 4.735, 7.792], [4.96, 9.716, 10.409], [6.885, 10.275, 1.379], [1.838, 5.923, 2.209], [9.042, 6.907, 9.193], [10.434, 1.596, 9.424], [10.142, 7.793, 7.127], [7.924, 8.919, 7.843], [6.145, 5.85, 5.869], [4.123, 9.886, 7.685], [1.122, 8.615, 5.489], [9.16, 0.282, 7.031], [7.04, 8.149, 10.261], [2.888, 7.524, 7.776], [7.733, 5.601, 3.526], [9.288, 4.615, 10.419], [9.046, 10.369, 9.855], [10.415, 8.559, 0.019], [1.891, 3.123, 9.479], [3.975, 4.622, 2.689], [2.157, 0.437, 6.689]], "Zr": [[0.331, 4.537, 9.723], [7.75, 10.18, 6.049], [3.249, 10.216, 0.462], [6.587, 7.03, 4.169], [7.064, 3.928, 6.54], [5.985, 9.25, 8.742], [7.795, 6.823, 7.489], [3.156, 6.581, 9.674], [4.457, 2.845, 3.624], [6.272, 1.357, 1.226], [4.651, 1.014, 6.993], [8.613, 6.677, 0.343]]}}, "run_times": ["melt and quench on the learned potential PET-MAD-S 1.6 (with VASP's single points, to correct its pressure), 4 runs (99 to 102 atoms): 3,514 to 11,478 s each on 4 vCPUs (AMD EPYC, Intel Xeon).", "r²SCAN+rVV10 relaxation in VASP, 6 runs (99 to 102 atoms): 287 to 1,282 s each on 16 vCPUs (AMD EPYC, Intel Xeon).", "r²SCAN response to a field in VASP, 4 runs (99 to 102 atoms): 1,493 to 4,545 s each on 16 vCPUs (AMD EPYC).", "r²SCAN+rVV10 force constants in VASP, 4 runs (99 to 102 atoms): 484 to 975 s each on 16 vCPUs (AMD EPYC).", "r²SCAN+rVV10 elastic constants in VASP, 6 runs (99 to 102 atoms): 847 to 1,384 s each on 16 vCPUs (AMD EPYC, Intel Xeon).", "HSE06 levels in VASP, 4 runs (99 to 102 atoms): 182 to 321 s each on 16 vCPUs (AMD EPYC, Intel Xeon).", "r²SCAN optical spectrum in VASP, 4 runs (99 to 102 atoms): 515 to 1,828 s each on 16 vCPUs (AMD EPYC, Intel Xeon).", "melt and quench on the learned potential PET-MAD-S 1.6, 2 runs (102 atoms): 6,699 to 7,429 s each on 4 vCPUs (AMD EPYC)."]}